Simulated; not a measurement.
{"fragment": "SiHCl3", "formula": "SiHCl3", "covered_by": "iPr-amd*, 2 in the cell, or 1.3 a nm²", "abbreviations": {"iPr-amd": "N,N'-diisopropylacetamidinate, C8H17N2"}, "face": "NiSi(111)", "about": "Part of a network of reactions for the thermal atomic layer deposition of NiSi on itself. The slab was cut from the crystal at rev-vdW-DF2's lattice (a = 5.156, b = 3.364, c = 5.600 Å), and is 8.2 Å thick, with its lowest 57% of atoms held and Ni and Si outermost. In rev-vdW-DF2 it had the lowest surface energy, by only 1 to 3%, of 39 endings of 9 low-index faces that aren't polar, each in its smallest cell, at chemical potentials midway between those of the film's equilibria with its two neighbouring solids. In rev-vdW-DF2's tests of this slab with Cl, CO and an adatom, a finer k-mesh than the energies' moved an energy of adsorption by up to 0.01 eV (0.8%), a wider cell (where the site was the same) by 0.009 eV (0.7%), and more held layers by 0.03 eV (2.3%), where the percentages are of those energies' mean size.", "method": "Plane-wave PAW DFT in our DFT code. rev-vdW-DF2 made the structures and vibrations, from starts that learned potentials proposed, and r²SCAN+rVV10, optB88-vdW and RPBE are single points on those structures. optB88-vdW is close kin to rev-vdW-DF2, so their agreement shows little. RPBE has no dispersion, so it binds large fragments too weakly, to the slab and to each other. A star marks what is adsorbed. Energies are electronic, with no zero-point energy unless they say so. PET-MAD ran with D3 dispersion. The slab is Ni56Si64, with its lowest 68 atoms held, in a cell of 1.54 nm² by 27.5 Å, with a dipole correction. Its k-mesh is 2×2 shifted for structures and 3×3 shifted for energies, which are extrapolated from a Gaussian smearing of 0.2 eV. Each energy had a search for lower electronic states. rev-vdW-DF2's also tested for a magnet, and the other methods have spin only where it found one. In a bond or a structure the slab's atoms are marked (s) and the layer's (l), and z is from the slab's highest atom under the layer alone. Atoms count as bonded within 1.22 times the sum of their covalent radii plus 0.1 Å, and hollows of different stacking aren't told apart. Wavenumbers are with the slab held still, so by the reduced mass the stretch of a bond to one of its atoms is too low, by up to about half where that atom is much the lighter. The layer is held still too, so the stretch of a heavy atom's bond to one of its light atoms can be several times too low. The layer's copies are spectators, and whatever the equation names is added to them. Every structure has that same count, which stay whole on the slab but are arranged anew, and its energy is taken against the layer alone, as its own search arranged it, which needn't be the lowest way. What is added can squeeze the spectators into the rest of a small cell, which can cost more than on a wide face at this coverage. Only a metal atom that is added, bare or in a complex, may bond to spectators, and not if one of its ligands is their like. Any other bond to one counts as another species, and so as another step. Whether such a layer would form, or last at a process's temperature, isn't tested here.", "the_layer_alone_in_rev-vdW-DF2": {"copies_by_their_bonds": {"N to 1 Ni; N to 1 Si": 2}}, "known_errors": ["Against 9 binding energies of H, O and small molecules on Ru, Rh and Ir, derived from measurements, the mean absolute error was 0.33 eV (29% of the mean size) in rev-vdW-DF2, 0.49 (43%) in r²SCAN+rVV10, 0.33 (29%) in optB88-vdW and 0.29 (25%) in RPBE. In rev-vdW-DF2, all of them were too strong. RPBE's error is mostly that of NH₃ and two alkanes, which it binds too weakly or not at all. In rev-vdW-DF2, 7 differences between them of over 0.2 eV (0.61 on average) were 25% off, and 100% had the right sign. So rev-vdW-DF2 missed our pass mark (0.2 eV and 25%, with differences under 50% off and 85% right in sign). Trends between faces are barely tested. No measured case had a halogen, a precursor or a large ligand, or was on Mo or a compound.", "That check is of clean faces. Among spectators only two values were checked, water's binding among O on Ru and CO's barrier to burning among O on Rh (with 0.44 of a layer, against the measured 0.5), and the mean absolute error was 0.18 eV (20% of the mean size) in rev-vdW-DF2, 0.33 (37%) in r²SCAN+rVV10, 0.18 (21%) in optB88-vdW and 0.27 (30%) in RPBE. These are too few for a pass.", "A lower arrangement may exist. A fragment that is no step's reactant has seldom had such a start.", "Of 161 random states and tops on covered faces, a search twice as long from another seed found one lower by over 0.1 eV for 29 (18%), by 1.12 eV at most, and only a higher one for 25. It found one for 1 of the 2 that had none.", "In 14 random cases with no spin in the narrower cells, VASP's r²SCAN+rVV10 gave the saddles' heights over their two ends within 0.008 eV of this program's on average (1.0% of their mean size), and 0.04 eV at worst."], "search": "The learned potential PET-MAD relaxed 56 starts, and then 64 changes to the lowest. The starts brought the free molecule down onto the layer or into a hole in it, or took its poses from the clean face, so a lower form may lie behind a barrier. Some were set aside, as a spectator broke up (2 starts). Another learned potential relaxed the lowest again. DFT relaxed 4 of the proposed structures.", "reaction": "SiHCl3(g) → SiHCl3*", "its_energy_eV": {"covered": {"rev-vdW-DF2": -0.48, "r²SCAN+rVV10": -0.51, "optB88-vdW": -0.65, "RPBE": 0.47, "range": "1.12 eV, 212% of their mean size (0.17 eV without RPBE)", "signs": "differ, but only by RPBE's"}, "clean": {"rev-vdW-DF2": -0.4, "r²SCAN+rVV10": -0.42, "optB88-vdW": -0.5, "RPBE": 0.21}}, "rise_from_the_clean_face_eV": {"rev-vdW-DF2": -0.07, "r²SCAN+rVV10": -0.08, "optB88-vdW": -0.16, "RPBE": 0.26, "range": "0.42 eV, 295% of their mean size (0.09 eV without RPBE)", "signs": "differ, but only by RPBE's"}, "in_rev-vdW-DF2": {"bonded": "it lies clear of the slab", "bonded_on_the_clean_face": "no bond to the slab", "bonds_to_the_slab_Å": "none, and the nearest contact is 3.11 Å", "own_bonds_Å": {"Cl1–Si2": 2.04, "Si2–H3": 1.48, "Si2–Cl4": 2.06, "Si2–Cl5": 2.06}, "bader_charge_e": -0.06, "bader_charges_e": {"Cl1": -0.74, "Si2": 2.78, "H3": -0.61, "Cl4": -0.74, "Cl5": -0.74}, "work_function_eV": {"the_layer_alone": 3.34, "with_it": 3.57}, "wavenumbers_cm-1": "17 30 35 41 58 59 164 170 235 458 549 561 736 748 2218", "to_the_nearest_spectators_Å": ["Cl1–H(l) 2.88", "Cl1–H(l) 2.91"], "structure_Å": "Cl1 0.00 0.00 3.07; Si2 1.46 -1.32 3.62; H3 1.95 -2.06 2.44; Cl4 2.98 -0.27 4.51; Cl5 0.68 -2.63 5.00; H(l) 1.57 2.35 3.64; H(l) -2.82 -0.26 2.39"}, "notes": ["Some of the clean face's values are from a cell of another width."], "run_times": ["a search for a fragment's layers with the learned potential PET-MAD (228 atoms): 4,192 s on 16 vCPUs (AMD EPYC).", "anneals by molecular dynamics, and relaxations with a learned potential, and not DFT (174 atoms): 88 s on one shared H100.", "relaxations with a learned potential, and not DFT, 2 runs (174 to 179 atoms): 2 s each on one shared H100.", "rev-vdW-DF2 relaxation of a slab in our DFT code, 8 runs (174 to 179 atoms): 318 to 2,012 s each on 16 vCPUs (AMD EPYC, Intel Xeon).", "rev-vdW-DF2 single point on a slab in our DFT code, with a search for lower electronic states, 2 runs (174 atoms): 90 to 1,047 s each on 16 vCPUs (AMD EPYC).", "a search for a fragment's poses with the learned potential PET-MAD (125 atoms): 744 s on 16 vCPUs (Intel Xeon).", "a search for a fragment's poses among spectators with the learned potential PET-MAD (179 atoms): 1,141 s on 16 vCPUs (Intel Xeon).", "r²SCAN+rVV10 single point on a slab in our DFT code, with a search for lower electronic states, 2 runs (174 to 179 atoms): 393 to 541 s each on 16 vCPUs (AMD EPYC).", "optB88-vdW single point on a slab in our DFT code, with a search for lower electronic states, 2 runs (174 to 179 atoms): 154 to 362 s each on 16 vCPUs (AMD EPYC, Intel Xeon).", "RPBE single point on a slab in our DFT code, with a search for lower electronic states, 2 runs (174 to 179 atoms): 115 to 123 s each on 16 vCPUs (AMD EPYC, Intel Xeon).", "a run of our DFT code that needed more memory (179 atoms): 1,097 s on 16 vCPUs (AMD EPYC).", "rev-vdW-DF2 single point on a slab in our DFT code, with a search for lower electronic states (179 atoms): 418 s on 32 vCPUs (Intel Xeon).", "rev-vdW-DF2 force constants of an adsorbate by finite differences in our DFT code (179 atoms): 1,213 s on 16 vCPUs (AMD EPYC)."]}